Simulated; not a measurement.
{"series": "Ions by the loss of O from MOF2, in the gas", "what_changes": "the central atom, M", "about": "These values are gathered from the members' own records, and the series may have further members that aren't given here. A pair of members is compared in the methods that have both. The methods disagree on it if two put it in opposite orders, each by more than any stated margin, and it's otherwise too close to tell if one is within that margin. Signs are counted likewise. A percentage is null where the mean size is within the margin. Agreement between methods doesn't show that they're right.", "quantities": [{"quantity": "the threshold at 0 K of dissociative attachment, with the electron on what is lost, in eV", "methods_and_checks": ["A threshold is the least energy that an electron has to bring for the parts at rest, with no barrier or resonance calculated, and a negative one means that the step gives out energy. Single points in PySCF, in a triple-zeta basis with diffuse functions (quadruple zeta for CCSD(T)), on ωB97X-D3(BJ) structures, with a shared spin–orbit shift and, unless the value is vertical, zero-point energy. A member may never have been made. Each ion has the lowest form that any start reached. Other isomers weren't searched for, and may lie lower. Thresholds of attachment aren't checked against measurements."], "members": [{"member": "e⁻ + TiOF2 → TiF2 + O⁻", "note": "ωB97M-V is 0.58 eV from CCSD(T) for this value, so the main value is unsure. CCSD(T) is unsure, since its triples move it by 0.78 eV for this value.", "ωB97M-V": 5.03, "PBE0-D3(BJ)": 5.12, "r²SCAN-D4": 5.47, "B2GP-PLYP-D3(BJ)": 5.56, "CCSD(T)": 5.61}, {"member": "e⁻ + ZrOF2 → ZrF2 + O⁻", "note": "The singlet of ZrF2 lies too close to its triplet to be sure of its spin.", "ωB97M-V": 6.0, "PBE0-D3(BJ)": 5.92, "r²SCAN-D4": 5.98, "B2GP-PLYP-D3(BJ)": 6.22, "CCSD(T)": 6.21}, {"member": "e⁻ + HfOF2 → HfF2 + O⁻", "ωB97M-V": 5.26, "PBE0-D3(BJ)": 5.49, "r²SCAN-D4": 5.61, "B2GP-PLYP-D3(BJ)": 5.54, "CCSD(T)": 5.35}, {"member": "e⁻ + VOF2 → VF2 + O⁻", "note": "ωB97M-V is 0.63 eV from CCSD(T) for this value, so the main value is unsure. CCSD(T) is unsure, since its triples move it by 1.03 eV for this value.", "ωB97M-V": 4.09, "PBE0-D3(BJ)": 4.17, "r²SCAN-D4": 4.81, "B2GP-PLYP-D3(BJ)": 4.7, "CCSD(T)": 4.72}, {"member": "e⁻ + NbOF2 → NbF2 + O⁻", "ωB97M-V": 5.66, "PBE0-D3(BJ)": 5.66, "r²SCAN-D4": 5.87, "B2GP-PLYP-D3(BJ)": 6.01, "CCSD(T)": 5.94}, {"member": "e⁻ + TaOF2 → TaF2 + O⁻", "note": "The methods disagree on the spin of TaF2: the doublet is lower in ωB97M-V, by up to 0.05 eV. The relaxed TaF2 is taken as the quartet in every method.", "ωB97M-V": 6.47, "PBE0-D3(BJ)": 6.43, "r²SCAN-D4": 6.64, "B2GP-PLYP-D3(BJ)": 6.77, "CCSD(T)": 6.62}, {"member": "e⁻ + CrOF2 → CrF2 + O⁻", "note": "ωB97M-V is 0.66 eV from CCSD(T) for this value, so the main value is unsure. CCSD(T) is unsure, since its triples move it by 1.12 eV for this value. Its own record has more doubts.", "ωB97M-V": 3.11, "PBE0-D3(BJ)": 3.25, "r²SCAN-D4": 3.91, "B2GP-PLYP-D3(BJ)": 3.26, "CCSD(T)": 3.76}, {"member": "e⁻ + MoOF2 → MoF2 + O⁻", "ωB97M-V": 5.17, "PBE0-D3(BJ)": 5.19, "r²SCAN-D4": 5.39, "B2GP-PLYP-D3(BJ)": 5.56, "CCSD(T)": 5.48}, {"member": "e⁻ + WOF2 → WF2 + O⁻", "note": "The methods disagree on the spin of WF2: the singlet is lower in r²SCAN-D4, by up to 0.13 eV. The relaxed WF2 is taken as the triplet in every method. The methods disagree on the spin of WF2: the quintet is lower in r²SCAN-D4, by up to 0.09 eV. The relaxed WF2 is taken as the triplet in every method. Its own record has more doubts.", "ωB97M-V": 5.75, "PBE0-D3(BJ)": 6.03, "r²SCAN-D4": 6.43, "B2GP-PLYP-D3(BJ)": 6.24, "CCSD(T)": 6.13}, {"member": "e⁻ + MnOF2 → MnF2 + O⁻", "note": "CCSD(T) is unsure, since its triples move it by 0.90 eV for this value. The double hybrid lies 0.68 eV outside the other functionals' range for this value. Either side may be wrong, as where one determinant describes a species badly. Its own record has more doubts.", "ωB97M-V": 0.98, "PBE0-D3(BJ)": 1.17, "r²SCAN-D4": 2.03, "B2GP-PLYP-D3(BJ)": 0.3, "CCSD(T)": 1.24}, {"member": "e⁻ + ReOF2 → ReF2 + O⁻", "note": "CCSD(T) is unsure, since its triples move it by 0.67 eV for this value.", "ωB97M-V": 5.31, "PBE0-D3(BJ)": 5.19, "r²SCAN-D4": 5.59, "B2GP-PLYP-D3(BJ)": 5.65, "CCSD(T)": 5.31}, {"member": "e⁻ + FeOF2 → FeF2 + O⁻", "note": "ωB97M-V is 0.60 eV from CCSD(T) for this value, so the main value is unsure. CCSD(T) is unsure, since its triples move it by 0.71 eV for this value. Its own record has more doubts.", "ωB97M-V": 0.38, "PBE0-D3(BJ)": 0.73, "r²SCAN-D4": 1.72, "CCSD(T)": 0.99}, {"member": "e⁻ + RuOF2 → RuF2 + O⁻", "note": "ωB97M-V is 0.36 eV from CCSD(T) for this value, so the main value is unsure. CCSD(T) is unsure, since its triples move it by 0.93 eV for this value.", "ωB97M-V": 2.52, "PBE0-D3(BJ)": 2.55, "r²SCAN-D4": 2.97, "B2GP-PLYP-D3(BJ)": 3.06, "CCSD(T)": 2.88}, {"member": "e⁻ + OsOF2 → OsF2 + O⁻", "note": "CCSD(T) is unsure, since its triples move it by 0.71 eV for this value.", "ωB97M-V": 3.97, "PBE0-D3(BJ)": 4.02, "r²SCAN-D4": 4.39, "B2GP-PLYP-D3(BJ)": 4.44, "CCSD(T)": 4.24}, {"member": "e⁻ + CoOF2 → CoF2 + O⁻", "note": "ωB97M-V is 0.71 eV from CCSD(T) for this value, so the main value is unsure. CCSD(T) is unsure, since its triples move it by 0.98 eV for this value.", "ωB97M-V": -0.06, "PBE0-D3(BJ)": 0.31, "r²SCAN-D4": 1.53, "B2GP-PLYP-D3(BJ)": 1.04, "CCSD(T)": 0.65}, {"member": "e⁻ + RhOF2 → RhF2 + O⁻", "note": "ωB97M-V is 0.56 eV from CCSD(T) for this value, so the main value is unsure. CCSD(T) is unsure, since its triples move it by 0.77 eV for this value.", "ωB97M-V": 1.32, "PBE0-D3(BJ)": 1.66, "r²SCAN-D4": 2.3, "B2GP-PLYP-D3(BJ)": 2.09, "CCSD(T)": 1.88}, {"member": "e⁻ + IrOF2 → IrF2 + O⁻", "note": "ωB97M-V is 0.46 eV from CCSD(T) for this value, so the main value is unsure. The spin–orbit shift, which is only rough for a transition metal's ions, is 0.32 eV for this value.", "ωB97M-V": 2.38, "PBE0-D3(BJ)": 2.74, "r²SCAN-D4": 3.36, "B2GP-PLYP-D3(BJ)": 3.05, "CCSD(T)": 2.84}, {"member": "e⁻ + PtOF2 → PtF2 + O⁻", "ωB97M-V": 0.79, "PBE0-D3(BJ)": 1.11, "r²SCAN-D4": 1.39, "B2GP-PLYP-D3(BJ)": 1.08, "CCSD(T)": 1.03}, {"member": "e⁻ + BOF2 → BF2 + O⁻", "ωB97M-V": 4.32, "PBE0-D3(BJ)": 4.27, "r²SCAN-D4": 4.22, "B2GP-PLYP-D3(BJ)": 4.23, "CCSD(T)": 4.26}, {"member": "e⁻ + AlOF2 → AlF2 + O⁻", "ωB97M-V": 3.17, "PBE0-D3(BJ)": 3.04, "r²SCAN-D4": 3.07, "B2GP-PLYP-D3(BJ)": 3.12, "CCSD(T)": 3.16}, {"member": "e⁻ + COF2 → CF2 + O⁻", "ωB97M-V": 5.27, "PBE0-D3(BJ)": 5.54, "r²SCAN-D4": 5.49, "B2GP-PLYP-D3(BJ)": 5.4, "CCSD(T)": 5.3}, {"member": "e⁻ + SiOF2 → SiF2 + O⁻", "ωB97M-V": 3.62, "PBE0-D3(BJ)": 3.75, "r²SCAN-D4": 3.93, "B2GP-PLYP-D3(BJ)": 3.86, "CCSD(T)": 3.84}, {"member": "e⁻ + GeOF2 → GeF2 + O⁻", "note": "ωB97M-V is 0.37 eV from CCSD(T) for this value, so the main value is unsure.", "ωB97M-V": 1.26, "PBE0-D3(BJ)": 1.45, "r²SCAN-D4": 1.57, "B2GP-PLYP-D3(BJ)": 1.57, "CCSD(T)": 1.64}, {"member": "e⁻ + SnOF2 → SnF2 + O⁻", "ωB97M-V": 0.33, "PBE0-D3(BJ)": 0.46, "r²SCAN-D4": 0.6, "B2GP-PLYP-D3(BJ)": 0.51, "CCSD(T)": 0.62}, {"member": "e⁻ + PbOF2 → PbF2 + O⁻", "ωB97M-V": -1.03, "PBE0-D3(BJ)": -0.91, "r²SCAN-D4": -0.78, "B2GP-PLYP-D3(BJ)": -0.97, "CCSD(T)": -0.81}, {"member": "e⁻ + POF2 → PF2 + O⁻", "ωB97M-V": 3.57, "PBE0-D3(BJ)": 3.69, "r²SCAN-D4": 3.83, "B2GP-PLYP-D3(BJ)": 3.68, "CCSD(T)": 3.71}, {"member": "e⁻ + AsOF2 → AsF2 + O⁻", "ωB97M-V": 1.85, "PBE0-D3(BJ)": 1.99, "r²SCAN-D4": 2.12, "B2GP-PLYP-D3(BJ)": 1.8, "CCSD(T)": 2.0}, {"member": "e⁻ + SbOF2 → SbF2 + O⁻", "ωB97M-V": 1.69, "PBE0-D3(BJ)": 1.78, "r²SCAN-D4": 1.85, "B2GP-PLYP-D3(BJ)": 1.71, "CCSD(T)": 1.78}, {"member": "e⁻ + SOF2 → SF2 + O⁻", "ωB97M-V": 4.02, "PBE0-D3(BJ)": 4.16, "r²SCAN-D4": 4.28, "B2GP-PLYP-D3(BJ)": 4.08, "CCSD(T)": 4.1}, {"member": "e⁻ + SeOF2 → SeF2 + O⁻", "ωB97M-V": 2.93, "PBE0-D3(BJ)": 3.1, "r²SCAN-D4": 3.27, "B2GP-PLYP-D3(BJ)": 3.11, "CCSD(T)": 3.15}, {"member": "e⁻ + TeOF2 → TeF2 + O⁻", "ωB97M-V": 2.74, "PBE0-D3(BJ)": 2.9, "r²SCAN-D4": 3.1, "B2GP-PLYP-D3(BJ)": 2.97, "CCSD(T)": 3.05}]}, {"quantity": "the threshold at 0 K of dissociative ionisation, in eV", "methods_and_checks": ["A threshold is the least energy that an electron has to bring for the parts at rest, with no barrier or resonance calculated, and a negative one means that the step gives out energy. Single points in PySCF, in a triple-zeta basis with diffuse functions (quadruple zeta for CCSD(T)), on ωB97X-D3(BJ) structures, with a shared spin–orbit shift and, unless the value is vertical, zero-point energy. A member may never have been made. Each ion has the lowest form that any start reached. Other isomers weren't searched for, and may lie lower. The check that follows covers only the members that are marked as within it. On 16 measured thresholds of dissociative ionisation (of halomethanes, three hydrides and three carbonyls), ωB97M-V is off by a mean of 0.25 eV (2.1%), which passes the limit of 3% that was set beforehand, as do its trends."], "members": [{"member": "e⁻ + TiOF2 → TiF2⁺ + O + 2 e⁻", "note": "ωB97M-V is 0.53 eV from CCSD(T) for this value, so the main value is unsure. CCSD(T) is unsure, since its triples move it by 0.81 eV for this value.", "ωB97M-V": 14.35, "PBE0-D3(BJ)": 14.37, "r²SCAN-D4": 14.83, "B2GP-PLYP-D3(BJ)": 14.83, "CCSD(T)": 14.88}, {"member": "e⁻ + HfOF2 → HfF2⁺ + O + 2 e⁻", "ωB97M-V": 14.5, "PBE0-D3(BJ)": 14.38, "r²SCAN-D4": 14.59, "B2GP-PLYP-D3(BJ)": 14.6, "CCSD(T)": 14.6}, {"member": "e⁻ + NbOF2 → NbF2⁺ + O + 2 e⁻", "note": "ωB97M-V is 0.44 eV from CCSD(T) for this value, so the main value is unsure.", "ωB97M-V": 15.06, "PBE0-D3(BJ)": 15.14, "r²SCAN-D4": 15.65, "B2GP-PLYP-D3(BJ)": 15.47, "CCSD(T)": 15.49}, {"member": "e⁻ + TaOF2 → TaF2⁺ + O + 2 e⁻", "ωB97M-V": 15.93, "PBE0-D3(BJ)": 15.9, "r²SCAN-D4": 16.16, "B2GP-PLYP-D3(BJ)": 16.18, "CCSD(T)": 16.13}, {"member": "e⁻ + CrOF2 → CrF2⁺ + O + 2 e⁻", "note": "ωB97M-V is 0.66 eV from CCSD(T) for this value, so the main value is unsure. CCSD(T) is unsure, since its triples move it by 1.00 eV for this value. Its own record has more doubts.", "ωB97M-V": 14.32, "PBE0-D3(BJ)": 14.37, "r²SCAN-D4": 15.03, "B2GP-PLYP-D3(BJ)": 14.44, "CCSD(T)": 14.98}, {"member": "e⁻ + MoOF2 → MoF2⁺ + O + 2 e⁻", "note": "ωB97M-V is 0.40 eV from CCSD(T) for this value, so the main value is unsure. CCSD(T) is unsure, since its triples move it by 0.62 eV for this value.", "ωB97M-V": 15.31, "PBE0-D3(BJ)": 15.34, "r²SCAN-D4": 15.77, "B2GP-PLYP-D3(BJ)": 15.69, "CCSD(T)": 15.71}, {"member": "e⁻ + WOF2 → WF2⁺ + O + 2 e⁻", "note": "CCSD(T) is unsure, since its triples move it by 0.63 eV for this value.", "ωB97M-V": 15.98, "PBE0-D3(BJ)": 15.76, "r²SCAN-D4": 16.04, "B2GP-PLYP-D3(BJ)": 16.19, "CCSD(T)": 16.06}, {"member": "e⁻ + MnOF2 → MnF2⁺ + O + 2 e⁻", "note": "ωB97M-V is 0.39 eV from CCSD(T) for this value, so the main value is unsure. CCSD(T) is unsure, since its triples move it by 0.66 eV for this value. Its own record has more doubts.", "ωB97M-V": 13.57, "PBE0-D3(BJ)": 13.61, "r²SCAN-D4": 14.2, "B2GP-PLYP-D3(BJ)": 12.99, "CCSD(T)": 13.97}, {"member": "e⁻ + ReOF2 → ReF2⁺ + O + 2 e⁻", "note": "CCSD(T) is unsure, since its triples move it by 0.68 eV for this value.", "ωB97M-V": 15.86, "PBE0-D3(BJ)": 15.68, "r²SCAN-D4": 16.05, "B2GP-PLYP-D3(BJ)": 16.15, "CCSD(T)": 15.96}, {"member": "e⁻ + FeOF2 → FeF2⁺ + O + 2 e⁻", "note": "CCSD(T) is unsure, since its triples move it by 0.69 eV for this value. The double hybrid lies 0.97 eV outside the other functionals' range for this value. Either side may be wrong, as where one determinant describes a species badly. Its own record has more doubts.", "ωB97M-V": 12.81, "PBE0-D3(BJ)": 12.85, "r²SCAN-D4": 13.59, "B2GP-PLYP-D3(BJ)": 11.84, "CCSD(T)": 13.11}, {"member": "e⁻ + RuOF2 → RuF2⁺ + O + 2 e⁻", "note": "ωB97M-V is 0.48 eV from CCSD(T) for this value, so the main value is unsure. CCSD(T) is unsure, since its triples move it by 0.90 eV for this value.", "ωB97M-V": 14.28, "PBE0-D3(BJ)": 14.23, "r²SCAN-D4": 14.68, "B2GP-PLYP-D3(BJ)": 14.84, "CCSD(T)": 14.76}, {"member": "e⁻ + OsOF2 → OsF2⁺ + O + 2 e⁻", "note": "CCSD(T) is unsure, since its triples move it by 0.86 eV for this value.", "ωB97M-V": 15.46, "PBE0-D3(BJ)": 15.23, "r²SCAN-D4": 15.64, "B2GP-PLYP-D3(BJ)": 15.76, "CCSD(T)": 15.43}, {"member": "e⁻ + CoOF2 → CoF2⁺ + O + 2 e⁻", "note": "ωB97M-V is 0.54 eV from CCSD(T) for this value, so the main value is unsure. CCSD(T) is unsure, since its triples move it by 0.85 eV for this value.", "ωB97M-V": 12.66, "PBE0-D3(BJ)": 12.7, "r²SCAN-D4": 13.55, "B2GP-PLYP-D3(BJ)": 13.75, "CCSD(T)": 13.2}, {"member": "e⁻ + RhOF2 → RhF2⁺ + O + 2 e⁻", "note": "ωB97M-V is 0.53 eV from CCSD(T) for this value, so the main value is unsure. CCSD(T) is unsure, since its triples move it by 0.64 eV for this value.", "ωB97M-V": 13.57, "PBE0-D3(BJ)": 13.71, "r²SCAN-D4": 14.29, "B2GP-PLYP-D3(BJ)": 14.23, "CCSD(T)": 14.09}, {"member": "e⁻ + IrOF2 → IrF2⁺ + O + 2 e⁻", "note": "CCSD(T) is unsure, since its triples move it by 0.72 eV for this value.", "ωB97M-V": 14.55, "PBE0-D3(BJ)": 14.57, "r²SCAN-D4": 14.96, "B2GP-PLYP-D3(BJ)": 14.98, "CCSD(T)": 14.76}, {"member": "e⁻ + PtOF2 → PtF2⁺ + O + 2 e⁻", "ωB97M-V": 13.63, "PBE0-D3(BJ)": 13.78, "r²SCAN-D4": 14.26, "B2GP-PLYP-D3(BJ)": 13.87, "CCSD(T)": 13.97}, {"member": "e⁻ + AlOF2 → AlF2⁺ + O + 2 e⁻", "ωB97M-V": 13.21, "PBE0-D3(BJ)": 13.2, "r²SCAN-D4": 13.36, "B2GP-PLYP-D3(BJ)": 13.16, "CCSD(T)": 13.18}, {"member": "e⁻ + COF2 → CF2⁺ + O + 2 e⁻", "ωB97M-V": 18.13, "PBE0-D3(BJ)": 18.03, "r²SCAN-D4": 18.0, "B2GP-PLYP-D3(BJ)": 18.01, "CCSD(T)": 18.1}, {"member": "e⁻ + SiOF2 → SiF2⁺ + O + 2 e⁻", "ωB97M-V": 15.88, "PBE0-D3(BJ)": 15.73, "r²SCAN-D4": 15.86, "B2GP-PLYP-D3(BJ)": 15.87, "CCSD(T)": 16.0}, {"member": "e⁻ + GeOF2 → GeF2⁺ + O + 2 e⁻", "note": "ωB97M-V is 0.35 eV from CCSD(T) for this value, so the main value is unsure.", "ωB97M-V": 14.27, "PBE0-D3(BJ)": 14.23, "r²SCAN-D4": 14.42, "B2GP-PLYP-D3(BJ)": 14.45, "CCSD(T)": 14.62}, {"member": "e⁻ + SnOF2 → SnF2⁺ + O + 2 e⁻", "ωB97M-V": 12.86, "PBE0-D3(BJ)": 12.77, "r²SCAN-D4": 12.97, "B2GP-PLYP-D3(BJ)": 13.01, "CCSD(T)": 13.17}, {"member": "e⁻ + PbOF2 → PbF2⁺ + O + 2 e⁻", "ωB97M-V": 11.87, "PBE0-D3(BJ)": 11.73, "r²SCAN-D4": 11.9, "B2GP-PLYP-D3(BJ)": 11.96, "CCSD(T)": 12.17}, {"member": "e⁻ + POF2 → PF2⁺ + O + 2 e⁻", "ωB97M-V": 13.77, "PBE0-D3(BJ)": 14.08, "r²SCAN-D4": 14.35, "B2GP-PLYP-D3(BJ)": 13.93, "CCSD(T)": 13.92}, {"member": "e⁻ + AsOF2 → AsF2⁺ + O + 2 e⁻", "ωB97M-V": 12.34, "PBE0-D3(BJ)": 12.51, "r²SCAN-D4": 12.76, "B2GP-PLYP-D3(BJ)": 12.23, "CCSD(T)": 12.42}, {"member": "e⁻ + SbOF2 → SbF2⁺ + O + 2 e⁻", "ωB97M-V": 11.81, "PBE0-D3(BJ)": 11.85, "r²SCAN-D4": 12.04, "B2GP-PLYP-D3(BJ)": 11.71, "CCSD(T)": 11.76}, {"member": "e⁻ + SOF2 → SF2⁺ + O + 2 e⁻", "ωB97M-V": 15.48, "PBE0-D3(BJ)": 15.4, "r²SCAN-D4": 15.54, "B2GP-PLYP-D3(BJ)": 15.4, "CCSD(T)": 15.52}, {"member": "e⁻ + SeOF2 → SeF2⁺ + O + 2 e⁻", "ωB97M-V": 14.23, "PBE0-D3(BJ)": 14.24, "r²SCAN-D4": 14.44, "B2GP-PLYP-D3(BJ)": 14.29, "CCSD(T)": 14.41}, {"member": "e⁻ + TeOF2 → TeF2⁺ + O + 2 e⁻", "ωB97M-V": 13.45, "PBE0-D3(BJ)": 13.45, "r²SCAN-D4": 13.67, "B2GP-PLYP-D3(BJ)": 13.53, "CCSD(T)": 13.67}], "agreement": {"margin": 0.05, "all methods": {"on_each_member's_sign": {"agree": 28, "disagree": 0}, "on_each_pair's_order": {"agree": 332, "disagree": 26, "too_close_to_tell": 20}}, "PBE0-D3(BJ) against ωB97M-V": {"on_each_member's_sign": {"agree": 28, "disagree": 0}, "on_each_pair's_order": {"agree": 360, "disagree": 2, "too_close_to_tell": 16}, "mean_difference": -0.0107, "mean_absolute_difference_as_percent_of_the_mean_size": 0.6, "mean_absolute_difference_in_changes_between_members_as_percent_of_their_mean_size": 8.4}, "r²SCAN-D4 against ωB97M-V": {"on_each_member's_sign": {"agree": 28, "disagree": 0}, "on_each_pair's_order": {"agree": 350, "disagree": 11, "too_close_to_tell": 17}, "mean_difference": 0.338, "mean_absolute_difference_as_percent_of_the_mean_size": 2.4, "mean_absolute_difference_in_changes_between_members_as_percent_of_their_mean_size": 19.3}, "B2GP-PLYP-D3(BJ) against ωB97M-V": {"on_each_member's_sign": {"agree": 28, "disagree": 0}, "on_each_pair's_order": {"agree": 346, "disagree": 15, "too_close_to_tell": 17}, "mean_difference": 0.151, "mean_absolute_difference_as_percent_of_the_mean_size": 2.1, "mean_absolute_difference_in_changes_between_members_as_percent_of_their_mean_size": 24.2}, "CCSD(T) against ωB97M-V": {"on_each_member's_sign": {"agree": 28, "disagree": 0}, "on_each_pair's_order": {"agree": 345, "disagree": 11, "too_close_to_tell": 22}, "mean_difference": 0.246, "mean_absolute_difference_as_percent_of_the_mean_size": 1.8, "mean_absolute_difference_in_changes_between_members_as_percent_of_their_mean_size": 14.2}}}, {"quantity": "the threshold at 0 K of dissociative attachment, with the electron on what remains, in eV", "methods_and_checks": ["A threshold is the least energy that an electron has to bring for the parts at rest, with no barrier or resonance calculated, and a negative one means that the step gives out energy. Single points in PySCF, in a triple-zeta basis with diffuse functions (quadruple zeta for CCSD(T)), on ωB97X-D3(BJ) structures, with a shared spin–orbit shift and, unless the value is vertical, zero-point energy. A member may never have been made. Each ion has the lowest form that any start reached. Other isomers weren't searched for, and may lie lower. Thresholds of attachment aren't checked against measurements."], "members": [{"member": "e⁻ + TiOF2 → TiF2⁻ + O", "note": "ωB97M-V is 0.47 eV from CCSD(T) for this value, so the main value is unsure. CCSD(T) is unsure, since its triples move it by 0.80 eV for this value.", "ωB97M-V": 5.43, "PBE0-D3(BJ)": 5.64, "r²SCAN-D4": 6.12, "B2GP-PLYP-D3(BJ)": 5.95, "CCSD(T)": 5.91}, {"member": "e⁻ + HfOF2 → HfF2⁻ + O", "ωB97M-V": 5.93, "PBE0-D3(BJ)": 5.94, "r²SCAN-D4": 6.25, "B2GP-PLYP-D3(BJ)": 6.08, "CCSD(T)": 5.97}, {"member": "e⁻ + NbOF2 → NbF2⁻ + O", "ωB97M-V": 6.02, "PBE0-D3(BJ)": 6.21, "r²SCAN-D4": 6.66, "B2GP-PLYP-D3(BJ)": 6.38, "CCSD(T)": 6.22}, {"member": "e⁻ + TaOF2 → TaF2⁻ + O", "note": "The methods disagree on the spin of TaF2⁻: the singlet is lower in r²SCAN-D4, by up to 0.10 eV. The relaxed TaF2⁻ is taken as the triplet in every method.", "ωB97M-V": 6.42, "PBE0-D3(BJ)": 6.59, "r²SCAN-D4": 7.06, "B2GP-PLYP-D3(BJ)": 6.76, "CCSD(T)": 6.56}, {"member": "e⁻ + CrOF2 → CrF2⁻ + O", "note": "ωB97M-V is 0.54 eV from CCSD(T) for this value, so the main value is unsure. CCSD(T) is unsure, since its triples move it by 1.32 eV for this value. Its own record has more doubts.", "ωB97M-V": 3.04, "PBE0-D3(BJ)": 2.97, "r²SCAN-D4": 3.8, "B2GP-PLYP-D3(BJ)": 3.01, "CCSD(T)": 3.58}, {"member": "e⁻ + MoOF2 → MoF2⁻ + O", "note": "CCSD(T) is unsure, since its triples move it by 0.76 eV for this value. The quartet of MoF2⁻ lies too close to its sextet to be sure of its spin.", "ωB97M-V": 5.36, "PBE0-D3(BJ)": 5.17, "r²SCAN-D4": 5.54, "B2GP-PLYP-D3(BJ)": 5.58, "CCSD(T)": 5.44}, {"member": "e⁻ + WOF2 → WF2⁻ + O", "note": "The methods disagree on the spin of WF2⁻: the doublet is lower in r²SCAN-D4, by up to 0.04 eV. The relaxed WF2⁻ is taken as the quartet in every method.", "ωB97M-V": 6.27, "PBE0-D3(BJ)": 6.33, "r²SCAN-D4": 6.84, "B2GP-PLYP-D3(BJ)": 6.66, "CCSD(T)": 6.45}, {"member": "e⁻ + MnOF2 → MnF2⁻ + O", "note": "ωB97M-V is 0.43 eV from CCSD(T) for this value, so the main value is unsure. CCSD(T) is unsure, since its triples move it by 0.91 eV for this value. Its own record has more doubts.", "ωB97M-V": 1.21, "PBE0-D3(BJ)": 1.56, "r²SCAN-D4": 2.53, "B2GP-PLYP-D3(BJ)": 0.74, "CCSD(T)": 1.63}, {"member": "e⁻ + ReOF2 → ReF2⁻ + O", "note": "CCSD(T) is unsure, since its triples move it by 0.66 eV for this value.", "ωB97M-V": 4.68, "PBE0-D3(BJ)": 4.84, "r²SCAN-D4": 5.45, "B2GP-PLYP-D3(BJ)": 5.06, "CCSD(T)": 4.78}, {"member": "e⁻ + FeOF2 → FeF2⁻ + O", "note": "ωB97M-V is 0.66 eV from CCSD(T) for this value, so the main value is unsure. CCSD(T) is unsure, since its triples move it by 0.68 eV for this value. Its own record has more doubts.", "ωB97M-V": 0.36, "PBE0-D3(BJ)": 0.75, "r²SCAN-D4": 1.68, "CCSD(T)": 1.02}, {"member": "e⁻ + RuOF2 → RuF2⁻ + O", "note": "CCSD(T) is unsure, since its triples move it by 0.96 eV for this value.", "ωB97M-V": 1.98, "PBE0-D3(BJ)": 2.09, "r²SCAN-D4": 2.58, "B2GP-PLYP-D3(BJ)": 2.44, "CCSD(T)": 2.26}, {"member": "e⁻ + OsOF2 → OsF2⁻ + O", "note": "CCSD(T) is unsure, since its triples move it by 0.72 eV for this value.", "ωB97M-V": 3.03, "PBE0-D3(BJ)": 3.12, "r²SCAN-D4": 3.51, "B2GP-PLYP-D3(BJ)": 3.38, "CCSD(T)": 3.18}, {"member": "e⁻ + CoOF2 → CoF2⁻ + O", "note": "ωB97M-V is 0.69 eV from CCSD(T) for this value, so the main value is unsure. CCSD(T) is unsure, since its triples move it by 0.89 eV for this value. Its own record has more doubts.", "ωB97M-V": -0.53, "PBE0-D3(BJ)": -0.15, "r²SCAN-D4": 0.92, "B2GP-PLYP-D3(BJ)": 0.74, "CCSD(T)": 0.15}, {"member": "e⁻ + RhOF2 → RhF2⁻ + O", "note": "CCSD(T) is unsure, since its triples move it by 0.87 eV for this value.", "ωB97M-V": 0.28, "PBE0-D3(BJ)": 0.6, "r²SCAN-D4": 1.24, "B2GP-PLYP-D3(BJ)": 0.83, "CCSD(T)": 0.61}, {"member": "e⁻ + IrOF2 → IrF2⁻ + O", "note": "CCSD(T) is unsure, since its triples move it by 0.62 eV for this value.", "ωB97M-V": 1.35, "PBE0-D3(BJ)": 1.56, "r²SCAN-D4": 2.05, "B2GP-PLYP-D3(BJ)": 1.7, "CCSD(T)": 1.45}, {"member": "e⁻ + PtOF2 → PtF2⁻ + O", "ωB97M-V": -0.91, "PBE0-D3(BJ)": -0.58, "r²SCAN-D4": -0.03, "B2GP-PLYP-D3(BJ)": -0.79, "CCSD(T)": -0.79}, {"member": "e⁻ + AlOF2 → AlF2⁻ + O", "ωB97M-V": 2.56, "PBE0-D3(BJ)": 2.51, "r²SCAN-D4": 2.79, "B2GP-PLYP-D3(BJ)": 2.61, "CCSD(T)": 2.55}, {"member": "e⁻ + COF2 → CF2⁻ + O", "ωB97M-V": 6.59, "PBE0-D3(BJ)": 6.58, "r²SCAN-D4": 6.55, "B2GP-PLYP-D3(BJ)": 6.53, "CCSD(T)": 6.56}, {"member": "e⁻ + SiOF2 → SiF2⁻ + O", "ωB97M-V": 4.89, "PBE0-D3(BJ)": 4.66, "r²SCAN-D4": 4.92, "B2GP-PLYP-D3(BJ)": 4.96, "CCSD(T)": 4.98}, {"member": "e⁻ + GeOF2 → GeF2⁻ + O", "ωB97M-V": 2.02, "PBE0-D3(BJ)": 1.99, "r²SCAN-D4": 2.19, "B2GP-PLYP-D3(BJ)": 2.22, "CCSD(T)": 2.32}, {"member": "e⁻ + SnOF2 → SnF2⁻ + O", "ωB97M-V": 0.74, "PBE0-D3(BJ)": 0.7, "r²SCAN-D4": 0.93, "B2GP-PLYP-D3(BJ)": 0.84, "CCSD(T)": 0.96}, {"member": "e⁻ + PbOF2 → PbF2⁻ + O", "ωB97M-V": -0.83, "PBE0-D3(BJ)": -0.84, "r²SCAN-D4": -0.61, "B2GP-PLYP-D3(BJ)": -0.85, "CCSD(T)": -0.66}, {"member": "e⁻ + POF2 → PF2⁻ + O", "ωB97M-V": 4.27, "PBE0-D3(BJ)": 4.42, "r²SCAN-D4": 4.74, "B2GP-PLYP-D3(BJ)": 4.41, "CCSD(T)": 4.37}, {"member": "e⁻ + AsOF2 → AsF2⁻ + O", "ωB97M-V": 2.17, "PBE0-D3(BJ)": 2.29, "r²SCAN-D4": 2.59, "B2GP-PLYP-D3(BJ)": 2.1, "CCSD(T)": 2.25}, {"member": "e⁻ + SbOF2 → SbF2⁻ + O", "ωB97M-V": 1.75, "PBE0-D3(BJ)": 1.81, "r²SCAN-D4": 2.07, "B2GP-PLYP-D3(BJ)": 1.75, "CCSD(T)": 1.78}, {"member": "e⁻ + SOF2 → SF2⁻ + O", "ωB97M-V": 4.06, "PBE0-D3(BJ)": 3.94, "r²SCAN-D4": 4.06, "B2GP-PLYP-D3(BJ)": 3.87, "CCSD(T)": 4.03}, {"member": "e⁻ + SeOF2 → SeF2⁻ + O", "ωB97M-V": 2.31, "PBE0-D3(BJ)": 2.31, "r²SCAN-D4": 2.53, "B2GP-PLYP-D3(BJ)": 2.33, "CCSD(T)": 2.52}, {"member": "e⁻ + TeOF2 → TeF2⁻ + O", "ωB97M-V": 1.94, "PBE0-D3(BJ)": 1.95, "r²SCAN-D4": 2.23, "B2GP-PLYP-D3(BJ)": 2.06, "CCSD(T)": 2.28}]}]}